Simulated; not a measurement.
{"formula": "Sr3LaAl3TaO12", "space_group": "Amm2", "property": "Bader charges", "method": {"name": "r²SCAN, with Bader's analysis of the density", "program": "our DFT code", "known_error": "In our tests on over 100 crystals, our DFT code's and VASP's mean charges of an element differed by 0.01 e in the median, and by about 0.3 e at most, in perchlorates, where our DFT code's match a calculation with all the electrons."}, "notes": ["Sites are numbered by element in the order of the structure's list, and are given only where an element's atoms differ by 0.05 e or more.", "A Bader charge is not an oxidation state: in a salt it's usually smaller, and in an alloy it also counts how the atoms share the space.", "Our own script averages the atoms' charges, and gives any maximum of the density on a bond between two like atoms of a non-metal or metalloid to those atoms.", "Electrons between the atoms, as in an electride, count as an atom's unless the density has a maximum there.", "The values leave out spin–orbit coupling.", "The remaining notes are on the crystal's structure and ground state.", "Without a U, r²SCAN can turn an insulating oxide or halide with moments into a metal.", "r²SCAN can give a metal moments that are too large, or that the real one lacks, and can choose the wrong order."], "caution": "The crystal's structure or ground state is in some doubt; see the notes after the results.", "values": {"mean_charges_e": {"Sr": 1.62, "La": 2.16, "Al": 2.59, "Ta": 3.0, "O": -1.48}, "charges_of_unlike_sites_e": {"O1": -1.54, "O2": -1.36, "O3": -1.51, "O4": -1.51, "O5": -1.44, "O6": -1.54, "O7": -1.44}, "mean_basin_volumes_Å3": {"Sr": 15.1, "La": 16.9, "Al": 3.2, "Ta": 8.4, "O": 12.4}}, "structure": {"cell": {"a": 3.886, "b": 10.851, "c": 10.89}, "sites": [["Sr", "2a", 0, 0, 0], ["Sr", "4d", 0, 0.2394, 0.2357], ["La", "2a", 0, 0, 0.4726], ["Al", "2b", 0.5, 0, 0.234], ["Al", "4e", 0.5, 0.2496, 0.9874], ["Ta", "2b", 0.5, 0, 0.7397], ["O", "2a", 0, 0, 0.2405], ["O", "2a", 0, 0, 0.7337], ["O", "4d", 0, 0.2445, 0.4859], ["O", "4e", 0.5, 0.1212, 0.3645], ["O", "4e", 0.5, 0.1243, 0.6076], ["O", "4e", 0.5, 0.1258, 0.1119], ["O", "4e", 0.5, 0.1282, 0.8633]], "relaxed_in": "r²SCAN", "starting_structure": "a calculated one from the Materials Project"}, "ground_state": {"method": "r²SCAN", "program": "our DFT code", "energy_above_hull_meV_per_atom": 55, "magnetic_order": "ferromagnetic", "kind_of_order_is_decided_in_this_method": false}, "notes_on_the_results": {"notes": ["The remaining notes are on the crystal's structure and ground state.", "Another structure of this formula, one from the Materials Project in space group Cmmm, lies 14 meV per atom below the crystal.", "The magnetic order is undecided, since the lowest states are too close to rank with confidence.", "The ground state's Fermi level lies about 0.4 eV below a gap of about 3.2 eV, with 1 hole between them for every 20 atoms. A functional without exact exchange, or a high symmetry, can spread out a carrier that the real crystal traps."]}, "run_times": {"this_property": ["Our DFT code, r²SCAN single point with Bader charges (20 atoms, 400 k-points, spin-polarised): 71 s on 16 vCPUs (AMD EPYC)."]}}